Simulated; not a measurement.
{"formula": "AgGeSiP3", "space_group": "Cm", "property": "point defect", "of": {"defect": "Gd on Ag's site"}, "method": {"name": "HSE06 supercell at one k-point, with the atoms held where r²SCAN left them after a search in PBEsol, and corrected for its size, with the 4f electrons of Gd held in the core, as many as Gd³⁺ has", "program": "VASP 6.6.1, with our DFT code for the band gap and the permittivities, and pydefect 0.10.1 for the correction", "known_error": "This sort of defect wasn't checked systematically, but donors' levels deeper than 0.1 eV were 0.3 eV from measured ones on average, and anion vacancies' 0.5 eV; any level at which the 4f shell of Gd gains or loses an electron is missing, and so is any charge that needs one; those tests had no host whose gap r²SCAN closes."}, "notes": ["Charges from +2 to 0 were calculated, in a supercell of 54 atoms whose images lie 11.3 Å apart. There, at one mean-value k-point, away from Γ, VASP relaxed twelve defect structures with PBEsol, and then, with r²SCAN, the best at each charge that the defect held. A relaxation stops, often at its first step in the second functional, once it is predicted to gain under 4 meV more in the first or 8 meV in the second, and that gain is counted. One that runs out of steps may have up to 50 meV left. The size correction (after Kumagai and Oba) uses a static permittivity of 12.0 to 12.7 by axis, from our DFT code's perturbation theory with r²SCAN. That functional gives this crystal next to no gap, so the permittivity is a rough one, from a coarse k-mesh that avoids the points of high symmetry, and with the response to a field in HSE06.", "Only the nearest neighbours are listed, so longer bonds may be left out."], "caution": "Some of these results are doubtful; see the notes after them.", "structure": {"cell": {"a": 12.743, "b": 3.753, "c": 5.608, "beta": 115.89}, "sites": [["Ag", "2a", 0, 0, 0], ["Ge", "2a", 0.3336, 0, 0.3368], ["Si", "2a", 0.6635, 0, 0.665], ["P", "2a", 0.1735, 0, 0.9139], ["P", "2a", 0.5033, 0, 0.2928], ["P", "2a", 0.8218, 0, 0.5803]], "relaxed_in": "r²SCAN", "starting_structure": "a calculated one from the Open Quantum Materials Database"}, "values": {"host_band_gap_eV": 0.31, "stable_charges": [0], "further_charges_may_be_stable": true, "transition_levels": []}, "ground_state": {"method": "r²SCAN", "program": "our DFT code", "energy_above_hull_meV_per_atom": 22, "magnetic_order": "none"}, "notes_on_the_results": {"notes": ["VASP then ran HSE06 on three of the defect's structures and on the perfect cell, with the atoms held. Those are the states that were stable in r²SCAN or might become so, and the hybrid hasn't tested any other charge. The valence-band top is the perfect cell's highest level, moved by r²SCAN's step from its k-point to the true top, and the gap of 0.3 eV is HSE06's by our DFT code.", "The defect is neutral at every Fermi level, with no level found in the gap. No positive state was found to be stable in the gap (though the crossing (+2/0) lies only 0.08 eV inside the valence band). No negative state was found to be stable in the gap.", "Counting from the valence-band top, the study from r²SCAN's energies, in the same gap, has no level in the gap.", "At a charge of 0, it has 6 P at 2.66 to 3.22 Å, where Ag had 4 P at 2.46 to 2.48 Å, and lies 1.1 Å off the site, and one Ge atom has moved 0.9 Å away from the defect's site.", "The 4f electrons of Gd are held in the core, so any band edge, level or trapping that they would bring is left out. No run was made at a negative charge, since the search stops where PBEsol shows no level of the defect's own for more electrons, so such a state isn't ruled out. Not every starting structure settled in the search for a distortion that traps an electron at a charge of +2, so a lower state at a charge of +1 may have been missed.", "In r²SCAN the crystal's bands meet or nearly do, so its step to the valence-band top is rough.", "The remaining notes are on the crystal's structure and ground state.", "The ground state's bands, in r²SCAN, touch or overlap only slightly, and that functional can close a real gap."]}, "run_times": {"this_property": ["Our DFT code, r²SCAN single point (6 atoms, 72 k-points): 7 s on 4 vCPUs (Intel Xeon Platinum 8375C).", "Our DFT code, HSE06 single point with band energies, 2 runs (6 atoms, 135 k-points): 49 s (bands at 5 k-points) and 71 s (bands at 4 k-points) on 16 vCPUs (AMD EPYC).", "Our DFT code, r²SCAN single point with band energies (6 atoms, 144 k-points, bands at 4 k-points): 8 s on 4 vCPUs (Intel Xeon 6975P-C).", "Our DFT code, r²SCAN DFPT permittivity and Born charges with their ground state (6 atoms, 72 k-points): 14 s on one H100 GPU.", "Our DFT code, HSE06 DFPT permittivity and Born charges with their ground state (6 atoms, 72 k-points): 8.4 min on 16 vCPUs (Intel Xeon 6975P-C).", "Our DFT code, r²SCAN DFPT Γ-point phonons with their ground state (6 atoms, 72 k-points): 19 min on 4 vCPUs (Intel Xeon Platinum 8259CL).", "pydefect, finite-size charge corrections, 14 runs: 2 to 4 s each on 4 vCPUs (AMD EPYC), summing to 39 s.", "Its runs, timed or not, include those on the perfect crystal, and the semilocal search for the defect's structures."]}}